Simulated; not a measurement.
{"formula": "WRh4Pt4", "space_group": "P1", "property": "optical response and colour of a metal", "method": {"name": "r²SCAN", "program": "dft", "known_error": "In our tests on 21 metals, its reflectance near 633 nm missed the measured one by 4 percentage points in the median, but by 19 to 28 in copper, TiN and AuAl₂, and in an earlier test by 38 in VN."}, "notes": ["The spectrum is that of independent particles, without local fields or spin–orbit coupling. The free electrons' damping isn't calculated, but taken as 0.1 eV. The transitions between bands are smeared by 0.1 eV, and their lifetimes, which would smooth peaks and dips, are left out.", "A reflectance is a flat surface's at normal incidence, and the colour is that of its mirror reflection in daylight. They and ε are means over polarisations. The film is free-standing and has that mean ε, and the sunlight is AM1.5G. The sphere is far smaller than the wavelength, and a value for a range is a mean over photon energy.", "The lowest plasmon is taken as the first energy at which ε₁ rises through zero with an ε₂ under 2, or under 5 if that zero is sharp."], "caution": "The crystal's structure or ground state is in some doubt; see the notes after the results.", "structure": {"cell": {"a": 4.756, "b": 4.759, "c": 6.109, "alpha": 82.66, "beta": 74.87, "gamma": 80.51}, "sites": [["W", "1a", 0, 0, 0], ["Rh", "1a", 0.1139, 0.2208, 0.5607], ["Rh", "1a", 0.6831, 0.3147, 0.3298], ["Rh", "1a", 0.7914, 0.5435, 0.8939], ["Rh", "1a", 0.8958, 0.7697, 0.4394], ["Pt", "1a", 0.2236, 0.4429, 0.1096], ["Pt", "1a", 0.333, 0.6686, 0.666], ["Pt", "1a", 0.4538, 0.8829, 0.2212], ["Pt", "1a", 0.5648, 0.103, 0.7742]], "relaxed_in": "r²SCAN", "starting_structure": "a calculated one from the Alexandria database"}, "values": {"unscreened_plasma_energy_of_free_electrons_eV": 3.85, "least_unscreened_plasma_energy_over_polarisations_eV": 3.34, "polarisation_of_plasmon_and_onset": "in the direction in which the crystal conducts best", "lowest_plasmon_eV": null, "interband_onset_eV": null, "reflectance_percent": {"450 nm": 72, "550 nm": 73, "633 nm": 73, "650 nm": 73}, "permittivity_at_633_nm": {"ε1": -19, "ε2": 39}, "interband_ε2": {"0.5 eV": 215, "0.75 eV": 127, "1 eV": 84, "1.25 eV": 67, "1.5 eV": 54, "2 eV": 38, "3 eV": 19, "5 eV": 6.1}, "plasmonic_quality_−ε1/ε2_at_633_nm": 0.5, "colour_CIELAB": {"L*": 88, "a*": 0, "b*": 1, "C*": 1}, "sunlight_absorbed_by_an_opaque_piece_percent": 24, "daylight_through_a_10_nm_film_percent": 10, "width_of_hyperbolic_range_eV": 0.0, "absorption_of_a_small_sphere_in_water_um2_per_um3": {"400 to 700 nm": 7.9, "700 to 1350 nm": 2.1}, "mean_interband_ε2_from_800_to_2500_nm": 99}, "ground_state": {"method": "r²SCAN", "program": "dft", "energy_above_hull_meV_per_atom": 39, "magnetic_order": "none"}, "notes_on_the_results": {"notes": ["The free electrons' plasma energy is 3.85 eV (4.2 at 51° from b, 3.9 at 31° from a and 3.3 at 34° from c). The plasmon is given for light polarised in the direction in which the crystal conducts best. That polarisation's ε₁ first rises through zero at 8.71 eV, but with an ε₂ of 2.9 that is too damped to count as a plasmon. With such a loss a zero counts only if its width is under a fifth of its energy, and this one's width is 6.51 eV. That polarisation has no plasmon up to 24 eV.", "For light polarised in the direction in which the crystal conducts best, the ε₂ of the transitions between bands is already over 1 at 0.3 eV, the lowest energy that is looked at, so no onset is given.", "At 633 nm, depending on the polarisation, the reflectance runs from 72 to 75%, a contrast of 3 points.", "The absorption of a small sphere of it in water has no strong, clear peak between 0.5 and 5 eV, but rises to 74 μm² per μm³ by 5 eV. The sphere's plasmon needs ε₁ near −3.5 and a small ε₂.", "The remaining notes are on the crystal's structure and ground state.", "Another structure of this formula, one built by analogy with a form of WPd₄Pt₄, in space group I4/mmm, lies 33 meV per atom below the crystal."]}, "run_times": {"this_property": ["r²SCAN single point with independent-particle optics (9 atoms, 486 k-points, 165 bands, k·p interpolation between the k-points): 92 s on 16 vCPUs (AMD EPYC)."]}}